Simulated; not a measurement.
{"formula": "Pd2InAl", "space_group": "P4/mmm", "property": "Bader charges", "method": {"name": "r²SCAN, with Bader's analysis of the density", "program": "our DFT code", "known_error": "In our tests on over 100 crystals, our DFT code's and VASP's mean charges of an element differed by 0.01 e in the median, and by about 0.3 e at most, in perchlorates, where our DFT code's match a calculation with all the electrons."}, "notes": ["A Bader charge is not an oxidation state: in a salt it's usually smaller, and in an alloy it also counts how the atoms share the space.", "Our own script averages the atoms' charges, and gives any maximum of the density on a bond between two like atoms of a non-metal or metalloid to those atoms.", "Electrons between the atoms, as in an electride, count as an atom's unless the density has a maximum there."], "structure": {"cell": {"a": 3.065, "c": 6.74}, "sites": [["Pd", "2g", 0, 0, 0.2828], ["In", "1c", 0.5, 0.5, 0], ["Al", "1d", 0.5, 0.5, 0.5]], "relaxed_in": "r²SCAN", "starting_structure": "a calculated one from the Alexandria database"}, "values": {"mean_charges_e": {"Pd": -1.21, "In": 0.51, "Al": 1.9}, "mean_basin_volumes_Å3": {"Pd": 20.1, "In": 16.9, "Al": 6.3}}, "ground_state": {"method": "r²SCAN", "program": "our DFT code", "energy_above_hull_meV_per_atom": 14, "magnetic_order": "none"}, "run_times": {"this_property": ["Our DFT code, r²SCAN single point with Bader charges (4 atoms, 3,150 k-points): 17 s on 4 vCPUs (AMD EPYC)."]}}